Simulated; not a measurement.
{"formula": "La2Au3Al5", "space_group": "Ibam", "property": "orbital make-up of the electronic states", "method": {"name": "r²SCAN, with Löwdin's projections of the states", "program": "our DFT code", "known_error": "In our tests on 61 crystals, our DFT code and VASP agreed within 0.05 eV on a centre and 1 point on a share nine times in ten, but another choice of orbitals often changes a share by 10 to 60% of itself, and typically moves a centre by 0.1 eV, or by 0.3 for an early metal's d and 0.7 for a metal's p."}, "notes": ["Our DFT code projects the states on free atoms' orbitals, made orthogonal by Löwdin's method, and our own script averages over energy, so counts and shares are approximate.", "A shell's centre is the mean energy of the middle 80% of its filled states, over all its element's atoms, and its marks are the means around their 10% and 90% points. Its count includes its share of the bonds, so a formally empty shell has one too.", "Energies are from the Fermi level, and states are counted down to −12 eV, or −17 for La 5d and Al 3p. A shell may have gaps between its marks, so its centre is a mean and needn't be a level. Weight in a distant band can pull a mark far out, and the centre too.", "Densities of states are of both spins, and are converged to about 5%, except beside narrow peaks and in dips. Those at the Fermi level are averaged over about 0.1 eV, so beside a steep edge they take in its tail.", "The rest of the states lies in shells that aren't named, such as most elements' outer s, or in no orbital, as between the atoms. Most metals' empty p shells aren't projected on, so their neighbours' counts and shares take in part of that weight.", "The d shell of La is wide enough to take in part of the neighbours' states, so its weight in the filled states and at the Fermi level can be too high.", "The f shell of La is empty in the free atom, so its count is mixed in from other states, and its weight in the filled states and at the Fermi level depends much on the projection.", "These states are calculated without spin–orbit coupling, which would split Au 5d."], "structure": {"cell": {"a": 10.764, "b": 12.318, "c": 6.259}, "sites": [["La", "8j", 0.2418, 0.3711, 0], ["Au", "4a", 0, 0, 0.25], ["Au", "8j", 0.1247, 0.628, 0], ["Al", "4b", 0.5, 0, 0.25], ["Al", "8g", 0, 0.2445, 0.25], ["Al", "8j", 0.1402, 0.1144, 0]], "relaxed_in": "r²SCAN", "starting_structure": "a calculated one from the Open Quantum Materials Database"}, "values": {"filled_shells": {"La 5d": {"electrons_per_atom": 2.3, "centre_eV": -2.18, "lower_mark_eV": -6.5, "upper_mark_eV": -0.3}, "La 4f": {"electrons_per_atom": 0.1, "centre_eV": -1.83, "lower_mark_eV": -5.6, "upper_mark_eV": -0.2}, "Au 5d": {"electrons_per_atom": 9.5, "centre_eV": -5.49, "lower_mark_eV": -6.4, "upper_mark_eV": -4.2}, "Al 3p": {"electrons_per_atom": 2.3, "centre_eV": -2.98, "lower_mark_eV": -7.0, "upper_mark_eV": -0.5}}, "states_at_the_fermi_level_per_eV_per_atom": 0.44, "mean_states_per_eV_per_atom_in_ranges_from_the_fermi_level": {"−1.5 to 0 eV": 0.54, "−0.3 to 0 eV": 0.43, "0 to 0.3 eV": 0.34, "0 to 1.5 eV": 0.3}, "shares_at_the_fermi_level_percent": {"La 5d": 40, "Al 3p": 37, "Au 5d": 6, "La 4f": 4, "the rest": 13}, "states_at_the_fermi_level_per_eV_per_atom_of_its_element": {"La 5d": 0.88, "La 4f": 0.088, "Au 5d": 0.093, "Al 3p": 0.32}}, "ground_state": {"method": "r²SCAN", "program": "our DFT code", "energy_above_hull_meV_per_atom": 0, "magnetic_order": "none"}, "notes_on_the_results": {"notes": ["Within 1.5 eV of the Fermi level the density of states, per eV and atom and averaged over about 0.1 eV, is highest (0.69) at −0.95 eV. It stays above half of that from −2.23 to +0.13 eV, which reaches beyond those 1.5 eV. Within 1.5 eV of the Fermi level it is lowest (0.24) at +0.35 eV."]}, "run_times": {"this_property": ["Our DFT code, r²SCAN single point with density of states (20 atoms, 7×7×7 k-mesh, 12×12×12 k-mesh for the density of states): 1.8 min on 16 vCPUs (AMD EPYC)."]}}